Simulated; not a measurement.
{"material": "CoAl(110) on TiSi-ended Ti₅Si₃(0001) (Mn₅Si₃ structure)", "family": "metal films on silicides and a germanide", "design": {"metal": "CoAl(110)", "substrate": "Ti5Si3(0001):TiSi"}, "interface": "CoAl(110) on TiSi-ended Ti₅Si₃(0001) (Mn₅Si₃ structure)", "metal_structure": "caesium chloride", "model": "A clean film on a clean face, at 0 K. It is strained to a common cell with at least six of its atoms to a layer, and never to a smaller one or a multiple of that, even where the two lattices match, so it usually meets the face at many different sites. The work of adhesion is the work to part them, or twice the metal's surface energy if that is less. The contact angle follows from it by the Young–Dupré equation.", "method": "r²SCAN+rVV10 with PAW at 450 eV, in the DFT code. The learned potential PET-MAD searched for the face's reconstruction and the film's placing, and DFT relaxed the lowest that it found, with the ceramic's lower half held and the film's outer layers rigid. There is no dipole correction. Each material's crystal and surface energy, and an insulator's band edges, were calculated once beforehand, and aren't among this design's timed runs.", "check_against_measurements": {"summary": "No measurement of wetting was found for these crystals, so the values are unchecked. On insulating oxides and halides, the same method's changes were 0.73 J/m² off, against 0.84 for predicting none.", "properties": {}}, "known_limit": "The work to part is the strained film's, while the metal's surface energy is the unstrained one. The contact angle, the cap on the work of adhesion and any interface energy therefore mix the two, and may be biased where the strain changes the film's area by over 5%, as it does in this cell. The size of that bias wasn't calculated.", "warnings": ["This face's ending names its highest atoms, or an ionic crystal's highest cation, which needn't make up its whole outer plane.", "The film is perfectly ordered, and none of its elements is let gather at a face. Its contact angle is only formal."], "work_of_adhesion_J_per_m2": 3.44, "work_to_part_J_per_m2": 3.44, "work_to_part_before_sides_relax_J_per_m2": 3.91, "work_to_part_by_PET_MAD_J_per_m2": 3.02, "given_back_as_sides_relax_J_per_m2": {"film": 0.35, "ceramic": 0.12}, "contact_angle_degrees": 73, "metal_surface_energy_J_per_m2": 2.67, "ceramic_surface_energy_mean_of_both_faces_J_per_m2": 2.35, "first_layer_above_highest_ceramic_atom_angstrom": 1.96, "first_layer_to_nearest_ceramic_atom": {"Al–Ti": {"least_angstrom": 2.54, "mean_angstrom": 2.77, "film_atoms": 14, "film_atoms_near_the_least": 12, "near_means_within_angstrom": 0.35}, "Al–Si": {"least_angstrom": 2.53, "mean_angstrom": 2.85, "film_atoms": 14, "film_atoms_near_the_least": 8, "near_means_within_angstrom": 0.35}, "Co–Ti": {"least_angstrom": 2.34, "mean_angstrom": 2.82, "film_atoms": 14, "film_atoms_near_the_least": 3, "near_means_within_angstrom": 0.35}, "Co–Si": {"least_angstrom": 2.24, "mean_angstrom": 2.42, "film_atoms": 14, "film_atoms_near_the_least": 13, "near_means_within_angstrom": 0.35}}, "in_the_top_angstrom_of_a_cell_of_the_bare_face": "3 Si and 3 Ti", "area_angstrom2": 143.5, "film_principal_strains": [-0.0211, -0.0675], "angle_as_laid_between_film_shortest_in_plane_bond_and_face_shortest_repeat_degrees": 23.4, "k_mesh": [4, 2, 1], "crystals": ["Ti₅Si₃ is indexed in P63/mcm, with a = 7.432 Å, c = 5.100 Å, as DFT relaxed it. It started from the Crystallography Open Database's entry 1541130, which PET-MAD relaxed first.", "CoAl is indexed in Pm-3m, with a = 2.818 Å, as DFT relaxed it. It started from the Materials Project's entry mp-284, which PET-MAD relaxed first."], "structure_relaxed_by_PET_MAD": {"cell_angstrom": [[-3.716, -6.436, 0.0], [14.864, -12.872, 0.0], [0.0, 0.0, 28.085]], "elements": ["Ti", "Ti", "Ti", "Ti", "Ti", "Ti", "Ti", "Ti", "Ti", "Si", "Si", "Si", "Si", "Si", "Si", "Si", "Si", "Si", "Ti", "Ti", "Ti", "Ti", "Ti", "Ti", "Ti", "Ti", "Ti", "Ti", "Ti", "Ti", "Ti", "Ti", "Ti", "Si", "Si", "Si", "Si", "Si", "Si", "Si", "Si", "Si", "Ti", "Ti", "Ti", "Ti", "Ti", "Ti", "Ti", "Ti", "Ti", "Ti", "Ti", "Ti", "Ti", "Ti", "Ti", "Si", "Si", "Si", "Si", "Si", "Si", "Si", "Si", "Si", "Ti", "Ti", "Ti", "Ti", "Ti", "Ti", "Ti", "Ti", "Ti", "Ti", "Ti", "Ti", "Ti", "Ti", "Ti", "Si", "Si", "Si", "Si", "Si", "Si", "Si", "Si", "Si", "Ti", "Ti", "Ti", "Ti", "Ti", "Ti", "Al", "Al", "Al", "Al", "Al", "Al", "Al", "Al", "Al", "Al", "Al", "Al", "Al", "Al", "Co", "Co", "Co", "Co", "Co", "Co", "Co", "Co", "Co", "Co", "Co", "Co", "Co", "Co", "Al", "Al", "Al", "Al", "Al", "Al", "Al", "Al", "Al", "Al", "Al", "Al", "Al", "Al", "Co", "Co", "Co", "Co", "Co", "Co", "Co", "Co", "Co", "Co", "Co", "Co", "Co", "Co", "Al", "Al", "Al", "Al", "Al", "Al", "Al", "Al", "Al", "Al", "Al", "Al", "Al", "Al", "Co", "Co", "Co", "Co", "Co", "Co", "Co", "Co", "Co", "Co", "Co", "Co", "Co", "Co", "Al", "Al", "Al", "Al", "Al", "Al", "Al", "Al", "Al", "Al", "Al", "Al", "Al", "Al", "Co", "Co", "Co", "Co", "Co", "Co", "Co", "Co", "Co", "Co", "Co", "Co", "Co", "Co"], "positions_angstrom": [[9.226, -12.963, 14.181], [-2.078, -6.384, 14.215], [5.589, -6.493, 14.289], [10.19, -17.808, 14.179], [2.72, -4.836, 14.289], [6.664, -11.425, 14.221], [-0.915, -1.4, 14.293], [2.822, -7.966, 14.27], [6.687, -14.373, 14.292], [11.817, -12.813, 14.461], [0.69, -6.453, 14.319], [4.59, -12.916, 14.562], [9.016, -15.492, 14.448], [1.396, -2.488, 14.56], [5.194, -9.062, 14.316], [-2.349, -3.867, 14.489], [1.468, -10.322, 14.361], [8.988, -10.408, 14.482], [11.172, -14.999, 13.277], [-0.087, -8.613, 13.318], [7.498, -8.62, 13.33], [11.162, -10.707, 13.276], [-0.066, -4.244, 13.319], [3.727, -10.825, 13.317], [13.02, -12.857, 11.881], [1.863, -6.446, 11.875], [5.575, -12.872, 11.919], [8.363, -14.46, 11.878], [0.927, -1.6, 11.916], [4.63, -8.046, 11.873], [-2.782, -4.806, 11.886], [4.619, -4.872, 11.897], [8.376, -11.253, 11.89], [10.383, -12.865, 11.848], [-0.781, -6.426, 11.907], [6.648, -6.467, 11.881], [9.68, -16.746, 11.85], [2.222, -3.906, 11.88], [5.97, -10.326, 11.911], [-1.463, -2.516, 11.876], [2.226, -9.016, 11.9], [9.698, -8.965, 11.882], [11.146, -10.717, 10.587], [-0.013, -4.29, 10.607], [3.72, -10.736, 10.611], [11.156, -15.014, 10.586], [-0.01, -8.581, 10.61], [7.436, -8.593, 10.609], [9.289, -12.872, 9.332], [-1.859, -6.436, 9.332], [5.573, -6.436, 9.332], [10.219, -17.7, 9.332], [2.787, -4.828, 9.332], [6.503, -11.264, 9.332], [-0.929, -1.608, 9.332], [2.787, -8.044, 9.332], [6.503, -14.481, 9.332], [11.949, -12.872, 9.332], [0.801, -6.436, 9.332], [4.517, -12.872, 9.332], [8.889, -15.396, 9.332], [1.457, -2.524, 9.332], [5.173, -8.96, 9.332], [-2.259, -3.912, 9.332], [1.457, -10.348, 9.332], [8.889, -10.348, 9.332], [11.148, -15.017, 8.001], [-0.0, -8.581, 8.001], [7.432, -8.581, 8.001], [11.148, -10.727, 8.001], [0.001, -4.291, 8.001], [3.716, -10.727, 8.001], [12.989, -12.872, 6.938], [1.842, -6.436, 6.938], [5.557, -12.872, 6.938], [8.369, -14.496, 6.937], [0.937, -1.623, 6.937], [4.653, -8.059, 6.937], [-2.778, -4.812, 6.937], [4.653, -4.812, 6.937], [8.369, -11.248, 6.937], [10.355, -12.872, 6.653], [-0.793, -6.436, 6.653], [6.639, -6.436, 6.653], [9.686, -16.777, 6.653], [2.255, -3.905, 6.653], [5.971, -10.341, 6.653], [-1.462, -2.532, 6.656], [2.254, -8.968, 6.656], [9.686, -8.968, 6.656], [11.147, -10.726, 5.5], [-0.001, -4.29, 5.5], [3.715, -10.726, 5.5], [11.148, -15.017, 5.5], [0.0, -8.581, 5.5], [7.432, -8.581, 5.5], [0.993, -8.503, 16.375], [-0.852, -11.728, 16.778], [1.48, -13.072, 16.787], [3.339, -9.856, 16.352], [3.854, -14.466, 16.438], [5.678, -11.182, 16.638], [6.277, -15.805, 16.597], [8.046, -12.587, 16.537], [8.638, -17.194, 16.448], [6.846, -20.452, 16.446], [11.131, -18.658, 16.532], [9.235, -21.804, 16.603], [13.542, -20.013, 16.62], [11.608, -23.238, 16.429], [1.22, -10.823, 16.547], [-0.6, -13.984, 16.582], [1.743, -15.327, 16.548], [3.572, -12.15, 16.516], [4.125, -16.744, 16.48], [5.936, -13.476, 16.523], [6.509, -18.145, 16.288], [8.379, -14.845, 16.515], [9.01, -19.502, 16.516], [10.808, -16.332, 16.297], [11.417, -20.931, 16.522], [13.212, -17.703, 16.477], [13.748, -22.324, 16.508], [15.642, -19.06, 16.557], [0.066, -10.068, 18.575], [1.908, -6.881, 18.597], [0.573, -14.692, 18.597], [2.448, -11.442, 18.578], [2.973, -16.048, 18.556], [4.814, -12.829, 18.57], [5.364, -17.434, 18.522], [7.208, -14.201, 18.566], [7.743, -18.802, 18.507], [9.623, -15.597, 18.505], [10.16, -20.196, 18.566], [11.998, -16.974, 18.524], [12.546, -21.584, 18.566], [14.394, -18.352, 18.553], [2.177, -9.164, 18.539], [0.322, -12.377, 18.694], [2.721, -13.763, 18.626], [4.548, -10.526, 18.581], [5.084, -15.124, 18.569], [6.949, -11.905, 18.597], [7.496, -16.508, 18.552], [9.344, -13.293, 18.545], [9.879, -17.892, 18.545], [8.017, -21.1, 18.552], [12.279, -19.274, 18.591], [10.424, -22.498, 18.568], [14.673, -20.662, 18.577], [12.786, -23.866, 18.622], [0.986, -8.469, 20.592], [-0.872, -11.687, 20.592], [1.517, -13.066, 20.592], [3.374, -9.848, 20.592], [3.905, -14.445, 20.592], [5.763, -11.227, 20.592], [6.294, -15.824, 20.592], [8.152, -12.606, 20.592], [8.683, -17.203, 20.592], [6.825, -20.422, 20.592], [11.072, -18.583, 20.592], [9.214, -21.801, 20.592], [13.46, -19.962, 20.592], [11.603, -23.18, 20.592], [1.251, -10.767, 20.592], [-0.607, -13.985, 20.592], [1.782, -15.365, 20.592], [3.64, -12.146, 20.592], [4.171, -16.744, 20.592], [6.029, -13.526, 20.592], [6.56, -18.123, 20.592], [8.418, -14.905, 20.592], [8.948, -19.502, 20.592], [10.806, -16.284, 20.592], [11.337, -20.881, 20.592], [13.195, -17.663, 20.592], [13.726, -22.26, 20.592], [15.584, -19.042, 20.592], [0.057, -10.078, 22.585], [1.915, -6.86, 22.585], [0.588, -14.675, 22.585], [2.446, -11.457, 22.585], [2.976, -16.054, 22.585], [4.834, -12.836, 22.585], [5.365, -17.433, 22.585], [7.223, -14.215, 22.585], [7.754, -18.812, 22.585], [9.612, -15.594, 22.585], [10.143, -20.192, 22.585], [12.001, -16.974, 22.585], [12.532, -21.571, 22.585], [14.39, -18.353, 22.585], [2.18, -9.158, 22.585], [0.322, -12.376, 22.585], [2.711, -13.756, 22.585], [4.569, -10.538, 22.585], [5.1, -15.135, 22.585], [6.958, -11.917, 22.585], [7.489, -16.514, 22.585], [9.346, -13.296, 22.585], [9.877, -17.893, 22.585], [8.019, -21.111, 22.585], [12.266, -19.272, 22.585], [10.408, -22.49, 22.585], [14.655, -20.651, 22.585], [12.797, -23.869, 22.585]]}, "structure_relaxed_by_DFT": {"cell_angstrom": [[-3.716, -6.436, 0.0], [14.864, -12.872, 0.0], [0.0, 0.0, 28.085]], "elements": ["Ti", "Ti", "Ti", "Ti", "Ti", "Ti", "Ti", "Ti", "Ti", "Si", "Si", "Si", "Si", "Si", "Si", "Si", "Si", "Si", "Ti", "Ti", "Ti", "Ti", "Ti", "Ti", "Ti", "Ti", "Ti", "Ti", "Ti", "Ti", "Ti", "Ti", "Ti", "Si", "Si", "Si", "Si", "Si", "Si", "Si", "Si", "Si", "Ti", "Ti", "Ti", "Ti", "Ti", "Ti", "Ti", "Ti", "Ti", "Ti", "Ti", "Ti", "Ti", "Ti", "Ti", "Si", "Si", "Si", "Si", "Si", "Si", "Si", "Si", "Si", "Ti", "Ti", "Ti", "Ti", "Ti", "Ti", "Ti", "Ti", "Ti", "Ti", "Ti", "Ti", "Ti", "Ti", "Ti", "Si", "Si", "Si", "Si", "Si", "Si", "Si", "Si", "Si", "Ti", "Ti", "Ti", "Ti", "Ti", "Ti", "Al", "Al", "Al", "Al", "Al", "Al", "Al", "Al", "Al", "Al", "Al", "Al", "Al", "Al", "Co", "Co", "Co", "Co", "Co", "Co", "Co", "Co", "Co", "Co", "Co", "Co", "Co", "Co", "Al", "Al", "Al", "Al", "Al", "Al", "Al", "Al", "Al", "Al", "Al", "Al", "Al", "Al", "Co", "Co", "Co", "Co", "Co", "Co", "Co", "Co", "Co", "Co", "Co", "Co", "Co", "Co", "Al", "Al", "Al", "Al", "Al", "Al", "Al", "Al", "Al", "Al", "Al", "Al", "Al", "Al", "Co", "Co", "Co", "Co", "Co", "Co", "Co", "Co", "Co", "Co", "Co", "Co", "Co", "Co", "Al", "Al", "Al", "Al", "Al", "Al", "Al", "Al", "Al", "Al", "Al", "Al", "Al", "Al", "Co", "Co", "Co", "Co", "Co", "Co", "Co", "Co", "Co", "Co", "Co", "Co", "Co", "Co"], "positions_angstrom": [[9.235, -12.992, 14.158], [-2.061, -6.409, 14.19], [5.638, -6.5, 14.264], [10.159, -17.818, 14.152], [2.696, -4.804, 14.264], [6.634, -11.423, 14.198], [-0.909, -1.426, 14.242], [2.834, -7.945, 14.275], [6.658, -14.384, 14.242], [11.818, -12.827, 14.459], [0.702, -6.444, 14.257], [4.591, -12.92, 14.524], [9.004, -15.498, 14.448], [1.394, -2.487, 14.532], [5.203, -9.046, 14.263], [-2.381, -3.919, 14.495], [1.472, -10.323, 14.329], [8.957, -10.459, 14.486], [11.178, -15.021, 13.275], [-0.089, -8.626, 13.304], [7.513, -8.621, 13.295], [11.141, -10.712, 13.275], [-0.075, -4.231, 13.295], [3.723, -10.83, 13.3], [13.019, -12.857, 11.868], [1.866, -6.441, 11.854], [5.584, -12.872, 11.889], [8.37, -14.466, 11.869], [0.926, -1.598, 11.889], [4.638, -8.044, 11.855], [-2.778, -4.81, 11.877], [4.626, -4.864, 11.867], [8.37, -11.252, 11.88], [10.379, -12.862, 11.832], [-0.774, -6.424, 11.896], [6.654, -6.461, 11.85], [9.688, -16.752, 11.833], [2.229, -3.904, 11.85], [5.97, -10.322, 11.898], [-1.464, -2.51, 11.836], [2.236, -9.001, 11.898], [9.706, -8.964, 11.84], [11.154, -10.722, 10.588], [-0.015, -4.294, 10.603], [3.72, -10.732, 10.611], [11.151, -15.011, 10.587], [-0.005, -8.579, 10.612], [7.438, -8.598, 10.604], [9.289, -12.872, 9.332], [-1.859, -6.436, 9.332], [5.573, -6.436, 9.332], [10.219, -17.7, 9.332], [2.787, -4.828, 9.332], [6.503, -11.264, 9.332], [-0.929, -1.608, 9.332], [2.787, -8.044, 9.332], [6.503, -14.481, 9.332], [11.949, -12.872, 9.332], [0.801, -6.436, 9.332], [4.517, -12.872, 9.332], [8.889, -15.396, 9.332], [1.457, -2.524, 9.332], [5.173, -8.96, 9.332], [-2.259, -3.912, 9.332], [1.457, -10.348, 9.332], [8.889, -10.348, 9.332], [11.148, -15.017, 8.001], [-0.0, -8.581, 8.001], [7.432, -8.581, 8.001], [11.148, -10.727, 8.001], [0.001, -4.291, 8.001], [3.716, -10.727, 8.001], [12.989, -12.872, 6.938], [1.842, -6.436, 6.938], [5.557, -12.872, 6.938], [8.369, -14.496, 6.937], [0.937, -1.623, 6.937], [4.653, -8.059, 6.937], [-2.778, -4.812, 6.937], [4.653, -4.812, 6.937], [8.369, -11.248, 6.937], [10.355, -12.872, 6.653], [-0.793, -6.436, 6.653], [6.639, -6.436, 6.653], [9.686, -16.777, 6.653], [2.255, -3.905, 6.653], [5.971, -10.341, 6.653], [-1.462, -2.532, 6.656], [2.254, -8.968, 6.656], [9.686, -8.968, 6.656], [11.147, -10.726, 5.5], [-0.001, -4.29, 5.5], [3.715, -10.726, 5.5], [11.148, -15.017, 5.5], [0.0, -8.581, 5.5], [7.432, -8.581, 5.5], [0.99, -8.506, 16.36], [-0.857, -11.73, 16.756], [1.479, -13.075, 16.764], [3.338, -9.858, 16.336], [3.854, -14.46, 16.389], [5.686, -11.185, 16.643], [6.285, -15.811, 16.572], [8.054, -12.575, 16.503], [8.638, -17.199, 16.42], [6.84, -20.455, 16.417], [11.137, -18.646, 16.492], [9.226, -21.799, 16.577], [13.532, -20.008, 16.624], [11.611, -23.232, 16.389], [1.214, -10.83, 16.496], [-0.604, -13.992, 16.566], [1.737, -15.328, 16.494], [3.58, -12.152, 16.474], [4.126, -16.734, 16.474], [5.955, -13.481, 16.481], [6.509, -18.149, 16.31], [8.376, -14.843, 16.514], [9.011, -19.503, 16.514], [10.802, -16.333, 16.313], [11.403, -20.918, 16.484], [13.221, -17.695, 16.467], [13.743, -22.318, 16.47], [15.642, -19.065, 16.491], [0.067, -10.07, 18.555], [1.905, -6.878, 18.575], [0.576, -14.691, 18.576], [2.445, -11.441, 18.556], [2.969, -16.041, 18.542], [4.816, -12.829, 18.547], [5.363, -17.431, 18.516], [7.209, -14.197, 18.557], [7.747, -18.803, 18.5], [9.619, -15.593, 18.499], [10.162, -20.191, 18.557], [12.0, -16.973, 18.515], [12.544, -21.582, 18.544], [14.402, -18.353, 18.537], [2.177, -9.163, 18.525], [0.32, -12.378, 18.668], [2.722, -13.762, 18.602], [4.543, -10.524, 18.564], [5.083, -15.122, 18.538], [6.949, -11.901, 18.581], [7.494, -16.508, 18.523], [9.346, -13.288, 18.526], [9.879, -17.887, 18.524], [8.017, -21.101, 18.524], [12.28, -19.271, 18.574], [10.424, -22.498, 18.538], [14.675, -20.665, 18.559], [12.784, -23.863, 18.599], [0.985, -8.466, 20.589], [-0.873, -11.684, 20.589], [1.516, -13.064, 20.589], [3.374, -9.846, 20.589], [3.905, -14.443, 20.589], [5.763, -11.225, 20.589], [6.294, -15.822, 20.589], [8.152, -12.604, 20.589], [8.683, -17.201, 20.589], [6.825, -20.419, 20.589], [11.071, -18.58, 20.589], [9.213, -21.798, 20.589], [13.46, -19.96, 20.589], [11.602, -23.178, 20.589], [1.251, -10.765, 20.589], [-0.607, -13.983, 20.589], [1.782, -15.362, 20.589], [3.64, -12.144, 20.589], [4.17, -16.741, 20.589], [6.028, -13.523, 20.589], [6.559, -18.121, 20.589], [8.417, -14.903, 20.589], [8.948, -19.5, 20.589], [10.806, -16.282, 20.589], [11.337, -20.879, 20.589], [13.195, -17.661, 20.589], [13.726, -22.258, 20.589], [15.584, -19.04, 20.589], [0.056, -10.076, 22.581], [1.914, -6.857, 22.581], [0.587, -14.673, 22.581], [2.445, -11.455, 22.581], [2.976, -16.052, 22.581], [4.834, -12.834, 22.581], [5.365, -17.431, 22.581], [7.223, -14.213, 22.581], [7.754, -18.81, 22.581], [9.612, -15.592, 22.581], [10.142, -20.189, 22.581], [12.0, -16.971, 22.581], [12.531, -21.568, 22.581], [14.389, -18.35, 22.581], [2.18, -9.156, 22.581], [0.322, -12.374, 22.581], [2.711, -13.753, 22.581], [4.568, -10.535, 22.581], [5.099, -15.132, 22.581], [6.957, -11.914, 22.581], [7.488, -16.512, 22.581], [9.346, -13.294, 22.581], [9.877, -17.891, 22.581], [8.019, -21.109, 22.581], [12.266, -19.27, 22.581], [10.408, -22.488, 22.581], [14.654, -20.649, 22.581], [12.797, -23.867, 22.581]]}, "run_times": ["search of a film's placings with PET-MAD (208 atoms): 169 s on 16 vCPUs (AMD EPYC).", "r²SCAN+rVV10 relaxation of a slab (208 atoms): 253 s on 60 vCPUs (AMD EPYC).", "r²SCAN+rVV10 relaxation of a slab, 4 runs (96 to 112 atoms): 111 to 700 s each on 16 vCPUs (AMD EPYC)."]}